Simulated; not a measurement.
{"series": "Crystals in Fm-3m with 1 Al, 1 Zr and 2 X in the primitive cell: Hall coefficients", "what_changes": "the element X, and at times its site or the structure's type", "about": "These values are gathered from the members' own records, and the series may have further members that aren't given here. A pair of members is compared in the methods that have both. The methods disagree on it if two put it in opposite orders, each by more than any stated margin, and it's otherwise too close to tell if one is within that margin. Signs are counted likewise. A percentage is null where the mean size is within the margin. Agreement between methods doesn't show that they're right.", "quantities": [{"quantity": "the mean weak-field Hall coefficient at 295 K, for equal mean free paths, in 1e-10 m³/C", "methods_and_checks": ["Plane-wave PAW DFT, on perfect crystals at zero pressure, some of which may really be disordered, or stable only at another pressure or temperature. The main method is r²SCAN. Every method takes the main one's 0 K lattice. The transport is semiclassical, and the scattering isn't calculated: all states are assumed to have equal paths. The mean is a third of the Hall tensor's trace, and is negative for electrons. Our Hall coefficients missed their lab check, which was fixed beforehand for equal paths. In 15 nonmagnetic compounds at room temperature, two of them silicides and none an aluminide, the main method's differed from the measured ones by a median 59%, with one sign wrong, and 5 of 14 elements' signs were wrong too. For equal times the compounds' differed by 57%, with no sign wrong. With the phonons' own scattering they differed by 39%, with no sign wrong, in the 14 that gave a value. Most of the measurements are of films or were read off figures, and three doubtful ones were left out. Other studies of three of our worst misses, which we looked for only afterwards, differ from those used by up to tenfold and lie nearer to ours, so these figures may overstate our errors up to twofold."], "members": [{"member": "Ni2ZrAl (Fm-3m)", "note": "In HSE06 the program warned of a possible lower state, with a gap or unpaired spins, though true metals can get that warning too. None was searched for. Its lattice has imaginary harmonic phonons at 295 K in r²SCAN and PBEsol, of up to 1.8i meV. Whether the real crystal keeps this structure wasn't calculated. In r²SCAN its bands' parts of the mean Hall coefficient for equal paths nearly cancel, so unequal scattering could change even its sign.", "r²SCAN": 0.059, "PBEsol": 0.075, "LAK": 0.03, "HSE06": 0.017, "r²SCAN with spin–orbit coupling": 0.017}, {"member": "Cu2ZrAl (Fm-3m)", "r²SCAN": -2.02, "PBEsol": -2.03, "LAK": -1.96, "HSE06": -1.83, "r²SCAN with spin–orbit coupling": -2.02}, {"member": "Pd2ZrAl (Fm-3m)", "note": "Its lattice has imaginary harmonic phonons at 295 K in r²SCAN, PBEsol and RPBE, of up to 6.4i meV. Whether the real crystal keeps this structure wasn't calculated. In r²SCAN, PBEsol and RPBE the program warned that its phonons hadn't converged with their meshes. In r²SCAN its bands' parts of the mean Hall coefficient for equal paths nearly cancel, so unequal scattering could change even its sign.", "r²SCAN": 0.064, "PBEsol": 0.101, "LAK": 0.05, "HSE06": 0.019, "r²SCAN with spin–orbit coupling": 0.019}], "agreement": {"margin": 0.05, "all methods": {"on_each_member's_sign": {"agree": 1, "disagree": 0, "too_close_to_tell": 2}, "on_each_pair's_order": {"agree": 2, "disagree": 0, "too_close_to_tell": 1}}, "PBEsol against r²SCAN": {"on_each_member's_sign": {"agree": 3, "disagree": 0}, "on_each_pair's_order": {"agree": 2, "disagree": 0, "too_close_to_tell": 1}, "mean_difference": 0.0143, "mean_absolute_difference_as_percent_of_the_mean_size": 2.9, "mean_absolute_difference_in_changes_between_members_as_percent_of_their_mean_size": 2.3}, "LAK against r²SCAN": {"on_each_member's_sign": {"agree": 1, "disagree": 0, "too_close_to_tell": 2}, "on_each_pair's_order": {"agree": 2, "disagree": 0, "too_close_to_tell": 1}, "mean_difference": 0.00567, "mean_absolute_difference_as_percent_of_the_mean_size": 4.8, "mean_absolute_difference_in_changes_between_members_as_percent_of_their_mean_size": 4.3}, "HSE06 against r²SCAN": {"on_each_member's_sign": {"agree": 1, "disagree": 0, "too_close_to_tell": 2}, "on_each_pair's_order": {"agree": 2, "disagree": 0, "too_close_to_tell": 1}, "mean_difference": 0.0343, "mean_absolute_difference_as_percent_of_the_mean_size": 12.9, "mean_absolute_difference_in_changes_between_members_as_percent_of_their_mean_size": 11.3}, "r²SCAN with spin–orbit coupling against r²SCAN": {"on_each_member's_sign": {"agree": 1, "disagree": 0, "too_close_to_tell": 2}, "on_each_pair's_order": {"agree": 2, "disagree": 0, "too_close_to_tell": 1}, "mean_difference": -0.029, "mean_absolute_difference_as_percent_of_the_mean_size": 4.1, "mean_absolute_difference_in_changes_between_members_as_percent_of_their_mean_size": 2.2}}}, {"quantity": "the mean weak-field Hall coefficient at 295 K, for equal relaxation times, in 1e-10 m³/C", "methods_and_checks": ["Plane-wave PAW DFT, on perfect crystals at zero pressure, some of which may really be disordered, or stable only at another pressure or temperature. The main method is r²SCAN. Every method takes the main one's 0 K lattice. The transport is semiclassical, and the scattering isn't calculated: all states are assumed to have equal times. The mean is a third of the Hall tensor's trace, and is negative for electrons. Our Hall coefficients missed their lab check, which was fixed beforehand for equal paths. In 15 nonmagnetic compounds at room temperature, two of them silicides and none an aluminide, the main method's differed from the measured ones by a median 59%, with one sign wrong, and 5 of 14 elements' signs were wrong too. For equal times the compounds' differed by 57%, with no sign wrong. With the phonons' own scattering they differed by 39%, with no sign wrong, in the 14 that gave a value. Most of the measurements are of films or were read off figures, and three doubtful ones were left out. Other studies of three of our worst misses, which we looked for only afterwards, differ from those used by up to tenfold and lie nearer to ours, so these figures may overstate our errors up to twofold."], "members": [{"member": "Ni2ZrAl (Fm-3m)", "note": "In HSE06 the program warned of a possible lower state, with a gap or unpaired spins, though true metals can get that warning too. None was searched for. Its lattice has imaginary harmonic phonons at 295 K in r²SCAN and PBEsol, of up to 1.8i meV. Whether the real crystal keeps this structure wasn't calculated. In r²SCAN its bands' parts of the mean Hall coefficient for equal paths nearly cancel, so unequal scattering could change even its sign.", "r²SCAN": 0.255, "PBEsol": 0.303, "LAK": 0.278, "HSE06": 0.234, "r²SCAN with spin–orbit coupling": 0.201}, {"member": "Cu2ZrAl (Fm-3m)", "r²SCAN": -2.24, "PBEsol": -2.27, "LAK": -2.17, "HSE06": -2.05, "r²SCAN with spin–orbit coupling": -2.24}, {"member": "Pd2ZrAl (Fm-3m)", "note": "Its lattice has imaginary harmonic phonons at 295 K in r²SCAN, PBEsol and RPBE, of up to 6.4i meV. Whether the real crystal keeps this structure wasn't calculated. In r²SCAN, PBEsol and RPBE the program warned that its phonons hadn't converged with their meshes. In r²SCAN its bands' parts of the mean Hall coefficient for equal paths nearly cancel, so unequal scattering could change even its sign.", "r²SCAN": 0.307, "PBEsol": 0.357, "LAK": 0.323, "HSE06": 0.364, "r²SCAN with spin–orbit coupling": 0.286}], "agreement": {"margin": 0.05, "all methods": {"on_each_member's_sign": {"agree": 3, "disagree": 0}, "on_each_pair's_order": {"agree": 2, "disagree": 0, "too_close_to_tell": 1}}, "PBEsol against r²SCAN": {"on_each_member's_sign": {"agree": 3, "disagree": 0}, "on_each_pair's_order": {"agree": 3, "disagree": 0}, "mean_difference": 0.0227, "mean_absolute_difference_as_percent_of_the_mean_size": 4.6, "mean_absolute_difference_in_changes_between_members_as_percent_of_their_mean_size": 3.1}, "LAK against r²SCAN": {"on_each_member's_sign": {"agree": 3, "disagree": 0}, "on_each_pair's_order": {"agree": 2, "disagree": 0, "too_close_to_tell": 1}, "mean_difference": 0.0363, "mean_absolute_difference_as_percent_of_the_mean_size": 3.9, "mean_absolute_difference_in_changes_between_members_as_percent_of_their_mean_size": 2.1}, "HSE06 against r²SCAN": {"on_each_member's_sign": {"agree": 3, "disagree": 0}, "on_each_pair's_order": {"agree": 3, "disagree": 0}, "mean_difference": 0.0753, "mean_absolute_difference_as_percent_of_the_mean_size": 9.6, "mean_absolute_difference_in_changes_between_members_as_percent_of_their_mean_size": 8.3}, "r²SCAN with spin–orbit coupling against r²SCAN": {"on_each_member's_sign": {"agree": 3, "disagree": 0}, "on_each_pair's_order": {"agree": 3, "disagree": 0}, "mean_difference": -0.025, "mean_absolute_difference_as_percent_of_the_mean_size": 2.7, "mean_absolute_difference_in_changes_between_members_as_percent_of_their_mean_size": 2.1}}}, {"quantity": "the mean weak-field Hall coefficient at 295 K, for the phonons' own scattering, in 1e-10 m³/C", "methods_and_checks": ["Plane-wave PAW DFT, on perfect crystals at zero pressure, some of which may really be disordered, or stable only at another pressure or temperature. The main method is r²SCAN. The linearised Boltzmann equation was solved at 295 K, at each functional's own 0 K lattice and without spin–orbit coupling, with harmonic phonons and their couplings from density-functional perturbation theory. It leaves out thermal expansion, anharmonicity, defects and all other scattering. The mean is a third of the Hall tensor's trace, and is negative for electrons. Our Hall coefficients missed their lab check, which was fixed beforehand for equal paths. In 15 nonmagnetic compounds at room temperature, two of them silicides and none an aluminide, the main method's differed from the measured ones by a median 59%, with one sign wrong, and 5 of 14 elements' signs were wrong too. For equal times the compounds' differed by 57%, with no sign wrong. With the phonons' own scattering they differed by 39%, with no sign wrong, in the 14 that gave a value. Most of the measurements are of films or were read off figures, and three doubtful ones were left out. Other studies of three of our worst misses, which we looked for only afterwards, differ from those used by up to tenfold and lie nearer to ours, so these figures may overstate our errors up to twofold."], "members": [{"member": "Ni2ZrAl (Fm-3m)", "note": "In HSE06 the program warned of a possible lower state, with a gap or unpaired spins, though true metals can get that warning too. None was searched for. Its lattice has imaginary harmonic phonons at 295 K in r²SCAN and PBEsol, of up to 1.8i meV. Whether the real crystal keeps this structure wasn't calculated. In RPBE the program puts the Hall tensor's numerical error at over 5%. There's no value in r²SCAN and PBEsol.", "RPBE": 0.037}, {"member": "Cu2ZrAl (Fm-3m)", "r²SCAN": -2.2, "PBEsol": -2.24, "RPBE": -2.41}, {"member": "Pd2ZrAl (Fm-3m)", "note": "Its lattice has imaginary harmonic phonons at 295 K in r²SCAN, PBEsol and RPBE, of up to 6.4i meV. Whether the real crystal keeps this structure wasn't calculated. In r²SCAN, PBEsol and RPBE the program warned that its phonons hadn't converged with their meshes. There's no value in r²SCAN, PBEsol and RPBE."}]}, {"quantity": "the transverse magnetoresistance at 295 K, in 10 T and for a path of 10 nm, in %", "methods_and_checks": ["Plane-wave PAW DFT, on perfect crystals at zero pressure, some of which may really be disordered, or stable only at another pressure or temperature. The main method is r²SCAN. Every method takes the main one's 0 K lattice. The transport is semiclassical, and the scattering isn't calculated: all states are assumed to have equal paths. It's a mean over three axes at right angles, and has no lab check."], "members": [{"member": "Ni2ZrAl (Fm-3m)", "note": "In HSE06 the program warned of a possible lower state, with a gap or unpaired spins, though true metals can get that warning too. None was searched for. Its lattice has imaginary harmonic phonons at 295 K in r²SCAN and PBEsol, of up to 1.8i meV. Whether the real crystal keeps this structure wasn't calculated.", "r²SCAN": 1.3, "PBEsol": 1.4, "LAK": 1.3, "HSE06": 1.4, "r²SCAN with spin–orbit coupling": 1.2}, {"member": "Cu2ZrAl (Fm-3m)", "r²SCAN": 0.19, "PBEsol": 0.19, "LAK": 0.18, "HSE06": 0.19, "r²SCAN with spin–orbit coupling": 0.19}, {"member": "Pd2ZrAl (Fm-3m)", "note": "Its lattice has imaginary harmonic phonons at 295 K in r²SCAN, PBEsol and RPBE, of up to 6.4i meV. Whether the real crystal keeps this structure wasn't calculated. In r²SCAN, PBEsol and RPBE the program warned that its phonons hadn't converged with their meshes.", "r²SCAN": 1.5, "PBEsol": 1.5, "LAK": 1.5, "HSE06": 1.5, "r²SCAN with spin–orbit coupling": 1.3}], "agreement": {"margin": 0.01, "all methods": {"on_each_member's_sign": {"agree": 3, "disagree": 0}, "on_each_pair's_order": {"agree": 3, "disagree": 0}}, "PBEsol against r²SCAN": {"on_each_member's_sign": {"agree": 3, "disagree": 0}, "on_each_pair's_order": {"agree": 3, "disagree": 0}, "mean_difference": 0.0333, "mean_absolute_difference_as_percent_of_the_mean_size": 3.3, "mean_absolute_difference_in_changes_between_members_as_percent_of_their_mean_size": 7.6}, "LAK against r²SCAN": {"on_each_member's_sign": {"agree": 3, "disagree": 0}, "on_each_pair's_order": {"agree": 3, "disagree": 0}, "mean_difference": -0.00333, "mean_absolute_difference_as_percent_of_the_mean_size": 0.3, "mean_absolute_difference_in_changes_between_members_as_percent_of_their_mean_size": 0.8}, "HSE06 against r²SCAN": {"on_each_member's_sign": {"agree": 3, "disagree": 0}, "on_each_pair's_order": {"agree": 3, "disagree": 0}, "mean_difference": 0.0333, "mean_absolute_difference_as_percent_of_the_mean_size": 3.3, "mean_absolute_difference_in_changes_between_members_as_percent_of_their_mean_size": 7.6}, "r²SCAN with spin–orbit coupling against r²SCAN": {"on_each_member's_sign": {"agree": 3, "disagree": 0}, "on_each_pair's_order": {"agree": 3, "disagree": 0}, "mean_difference": -0.1, "mean_absolute_difference_as_percent_of_the_mean_size": 10.0, "mean_absolute_difference_in_changes_between_members_as_percent_of_their_mean_size": 15.3}}}]}